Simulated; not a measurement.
{"step": "SiHI* → SiI* + H*", "face": "MnP-type RhSi(011)", "about": "Part of a network of reactions for the thermal atomic layer deposition of RhSi on itself. The slab was cut from the crystal at rev-vdW-DF2's lattice (a = 5.570, b = 3.107, c = 6.393 Å), and is 7.0 Å thick, with its lowest 50% of atoms held and Si outermost. In rev-vdW-DF2 it had the lowest surface energy of 38 endings of 9 low-index faces that aren't polar, each in its smallest cell, at chemical potentials midway between those of the film's equilibria with its two neighbouring solids. In rev-vdW-DF2's tests of this slab with Cl, CO and an adatom, a finer k-mesh than the energies' moved an energy of adsorption by up to 0.02 eV (1.2%), and more held layers by 0.05 eV (3.8%), where the percentages are of those energies' mean size. The film is taken to be this form of the crystal, though it may grow in another, or be amorphous.", "method": "Plane-wave PAW DFT in our DFT code. rev-vdW-DF2 made the structures and vibrations, from starts that learned potentials proposed, and r²SCAN+rVV10, optB88-vdW and RPBE are single points on those structures. optB88-vdW is close kin to rev-vdW-DF2, so their agreement shows little, and RPBE has no dispersion, so it binds large fragments too weakly. A star marks what is adsorbed. Each fragment is alone in its cell on a clean face, where a film that grows is crowded and rough. Energies are electronic, with no zero-point energy unless they say so. The slab is Rh48Si48, with its lowest 48 atoms held, in a cell of 1.58 nm² by 22.5 Å, with a dipole correction. Its k-mesh is 2×2 shifted for structures and 2×2 shifted for energies, which are extrapolated from a Gaussian smearing of 0.2 eV. Each energy had a search for lower electronic states. rev-vdW-DF2's also tested for a magnet, and the other methods have spin only where it found one. Wavenumbers are with the slab held still, so by the reduced mass the stretch of a bond to one of its atoms is too low, by up to about half where that atom is much the lighter. Reactants and products are each at their lowest found, and apart, from runs that aren't among those timed here. Atoms count as bonded within 1.22 times the sum of their covalent radii plus 0.1 Å, and hollows of different stacking aren't told apart.", "search": "The learned potential PET-MAD began 18 scans and 40 guesses with the bonds half made, and refined the lowest, which it also tried at 24 other places. Another learned potential climbed from 32 copies of the lowest tops. DFT tried 2 of the lowest paths, and a lower one may exist. Moves between sites and conformers are taken to be faster than the step. One calculator jumped between all these structures, which is the likely cause of any warning on its trajectory's energy.", "known_errors": ["Against 15 barriers of small molecules on Ru, Rh, Ir and NiAl, derived from measurements (three are those of functionals that match molecular beams, one of them RPBE), the mean absolute error was 0.41 eV (46% of the mean size) in rev-vdW-DF2, 0.50 (55%) in r²SCAN+rVV10, 0.35 (39%) in optB88-vdW and 0.16 (18%) in RPBE. On average rev-vdW-DF2 put the 7 from the gas 0.56 eV (77%) too low, the 5 splittings on the surface 0.29 eV (31%) too low and the 3 recombinations 0.28 eV (22%) too high. In rev-vdW-DF2, 29 differences between them of over 0.2 eV (0.87 on average) were 58% off, and 86% had the right sign. So rev-vdW-DF2 missed our pass mark (0.2 eV and 25%, with differences under 50% off and 85% right in sign). RPBE met it. Trends between faces are barely tested. No measured case had a halogen, a precursor or a large ligand, or was on Mo or a silicide.", "A random 162 steps were searched again on PET-MAD alone, about three times as hard and from another seed. In rev-vdW-DF2 its top was over 0.1 eV lower (about 14% of a typical barrier) in 24, and that much higher in 11. Only 10 of the lower ones were converged saddles that lead to the products, and those were at most 0.5 eV lower.", "As a test of the program alone, VASP made r²SCAN+rVV10 single points on the same structures for 1099 steps of smaller fragments without spin. Its barriers differed from our DFT code's by a mean 0.004 eV (0.6% of their mean size), and by at most 0.03."], "outcome": "The top is a saddle that was converged on DFT's forces, with a negative curvature along its mode. DFT relaxations from its two sides gave the structures before and after it. Those could stop at 0.05 eV/Å, so either may be a shelf and no true minimum.", "top_above_the_reactants_eV": {"rev-vdW-DF2": 0.3, "r²SCAN+rVV10": 0.41, "optB88-vdW": 0.3, "RPBE": 0.41, "range": "0.11 eV, 31% of their mean size (0.11 eV without RPBE)"}, "reaction_energy_eV": {"rev-vdW-DF2": 0.15, "r²SCAN+rVV10": 0.16, "optB88-vdW": 0.11, "RPBE": -0.13, "range": "0.29 eV, 211% of their mean size (0.05 eV without RPBE)", "signs": "differ, but only by RPBE's"}, "rates": {"about": "By transition-state theory, at kT/h over the highest in free energy of the top and the two sides, with no tunnelling, diffusion or count of equivalent paths. Where two fragments meet, a constant is per site, and is to be multiplied by both coverages. The adsorbate's atoms vibrate harmonically on a rigid slab, with imaginary modes and those under 50 cm⁻¹ raised to that, which understates the entropy of what is loosely bound.", "°C": [200, 300, 400], "forward": {"rev-vdW-DF2_zero_point_change_to_the_top_eV": -0.07, "rev-vdW-DF2_prefactor_over_the_top_at_300_°C_per_s": "3.6e+12", "log10_rate_constant_per_s": {"rev-vdW-DF2": [10.1, 10.5, 10.9], "r²SCAN+rVV10": [8.9, 9.5, 10.0], "optB88-vdW": [10.0, 10.5, 10.8], "RPBE": [8.9, 9.5, 10.0], "range": [1.2, 1.0, 0.9], "range_without_RPBE": [1.2, 1.0, 0.9]}}, "backward": {"rev-vdW-DF2_zero_point_change_to_the_top_eV": -0.06, "rev-vdW-DF2_prefactor_over_the_top_at_300_°C_per_s": "3.1e+12", "log10_rate_constant_per_s": {"rev-vdW-DF2": [11.5, 11.7, 11.8], "r²SCAN+rVV10": [10.4, 10.8, 11.1], "optB88-vdW": [11.1, 11.3, 11.5], "RPBE": [7.4, 8.3, 9.0], "range": [4.1, 3.4, 2.8], "range_without_RPBE": [1.1, 0.9, 0.7]}}}, "in_rev-vdW-DF2": {"apart": {"SiHI*": "Si to 2 Rh; I to 1 Si", "H*": "H to 1 Si", "SiI*": "Si to 3 Rh and 2 Si"}, "along_the_path": {"before": {"eV_against_the_top_on_the_structures_mesh": -0.24, "parting_Si1–H2_Å": 1.5, "bonded": "Si to 2 Rh; I to 1 Rh"}, "top": {"eV_against_the_top_on_the_structures_mesh": 0.0, "parting_Si1–H2_Å": 1.97, "bonded": "Si to 2 Rh and 1 Si; H to 1 Si; I to 1 Rh"}, "after": {"eV_against_the_top_on_the_structures_mesh": -0.15, "parting_Si1–H2_Å": 2.92, "bonded": "Si to 2 Rh; H to 1 Si; I to 2 Rh"}}, "at_the_top": {"bonds_to_the_slab_Å": {"Si1–Rh(s)": [2.38, 2.38], "Si1–Si(s)": [2.83], "H2–Si(s)": [1.63], "I3–Rh(s)": [3.03]}, "own_bonds_Å": {"Si1–I3": 2.69}, "bader_charge_e": -0.12, "bader_charges_e": {"Si1": 0.77, "H2": -0.57, "I3": -0.33}, "work_function_eV": {"clean": 4.84, "with_it": 4.87}, "d_band_centre_of_the_bonded_atoms_when_clean_eV": -2.07, "largest_move_of_a_slab_atom_Å": 0.22, "wavenumbers_cm-1": "47i 39 65 157 218 291 348 615 1427", "structure_Å": "Si1 0.00 0.00 1.25; H2 -1.86 -0.52 1.65; I3 0.88 2.28 2.37; Rh(s) -0.69 0.87 -0.86; Rh(s) 1.31 -1.07 -0.42; Si(s) -2.61 -0.32 0.22; Rh(s) 0.96 3.36 -0.45"}}, "run_times": ["a search for a fragment's poses with the learned potential PET-MAD (99 atoms): 205 s on 16 vCPUs (Intel Xeon).", "a search for a step's saddles with the learned potential PET-MAD (99 atoms): 1,034 s on 16 vCPUs (AMD EPYC).", "rev-vdW-DF2 search for a saddle and its ends in our DFT code, with the learned potential PET-MAD choosing the steps (99 atoms): 2,307 s on 16 vCPUs (Intel Xeon).", "rev-vdW-DF2 relaxation of a slab in our DFT code (96 atoms): 34 s on 16 vCPUs (AMD EPYC).", "rev-vdW-DF2 single point on a slab in our DFT code, with a search for lower electronic states, 3 runs (96 to 99 atoms): 20 to 260 s each on 16 vCPUs (AMD EPYC).", "r²SCAN+rVV10 single point on a slab in our DFT code, with a search for lower electronic states, 2 runs (96 to 99 atoms): 98 to 134 s each on 16 vCPUs (AMD EPYC).", "optB88-vdW single point on a slab in our DFT code, with a search for lower electronic states, 2 runs (96 to 99 atoms): 34 s each on 16 vCPUs (AMD EPYC).", "RPBE single point on a slab in our DFT code, with a search for lower electronic states, 2 runs (96 to 99 atoms): 19 to 50 s each on 16 vCPUs (AMD EPYC, Intel Xeon).", "searches for saddles and their ends with a learned potential, and not DFT (99 atoms): 25 s on one shared H100.", "rev-vdW-DF2 force constants of an adsorbate by finite differences in our DFT code (99 atoms): 1,334 s on 16 vCPUs (Intel Xeon)."]}